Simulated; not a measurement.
{"formula": "CaHfO3", "space_group": "Cmcm", "property": "Bader charges", "method": {"name": "r²SCAN, with Bader's analysis of the density", "program": "our DFT code", "known_error": "In our tests on over 100 crystals, our DFT code's and VASP's mean charges of an element differed by 0.01 e in the median, and by about 0.3 e at most, in perchlorates, where our DFT code's match a calculation with all the electrons."}, "notes": ["A Bader charge is not an oxidation state: in a salt it's usually smaller, and in an alloy it also counts how the atoms share the space.", "Our own script averages the atoms' charges, and gives any maximum of the density on a bond between two like atoms of a non-metal or metalloid to those atoms.", "The values leave out spin–orbit coupling.", "The remaining notes are on the crystal's structure and ground state.", "The gap in r²SCAN is typically 20 to 30% too narrow, by our tests."], "caution": "The crystal's structure or ground state is in some doubt; see the notes after the results.", "structure": {"cell": {"a": 7.967, "b": 8.032, "c": 8.041}, "sites": [["Ca", "4c", 0, 0.0071, 0.25], ["Ca", "4c", 0, 0.4819, 0.25], ["Hf", "8d", 0.25, 0.25, 0], ["O", "8e", 0.1864, 0, 0], ["O", "8f", 0, 0.3088, 0.5521], ["O", "8g", 0.1904, 0.2582, 0.25]], "relaxed_in": "r²SCAN", "starting_structure": "a calculated one from the Alexandria database"}, "values": {"mean_charges_e": {"Ca": 1.61, "Hf": 2.69, "O": -1.43}, "mean_basin_volumes_Å3": {"Ca": 12.2, "Hf": 9.7, "O": 14.1}}, "ground_state": {"method": "r²SCAN", "program": "our DFT code", "energy_above_hull_meV_per_atom": 32, "magnetic_order": "none"}, "notes_on_the_results": {"notes": ["The remaining notes are on the crystal's structure and ground state.", "The crystal lies 32 meV per atom above another structure of this formula, one from the Materials Project in space group Pnma."]}, "run_times": {"this_property": ["Our DFT code, r²SCAN single point with Bader charges (20 atoms, 150 k-points): 28 s on 4 vCPUs (AMD EPYC)."]}}